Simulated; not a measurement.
{"material": "amorphous La₀.₆Ca₀.₄O₁.₃ on Ge", "family": "amorphous insulators on silicon, germanium and other cubic channels", "design": {"channel": "Ge", "host": "La", "guest": "Ca", "share": 0.4, "nitrogen": 0}, "what": "one periodic stack of amorphous La₀.₆Ca₀.₄O₁.₃ and Ge(001), with two interfaces", "formula": "Ca20La30Ge88O81", "method": "A stack is periodic, with two abrupt interfaces on Ge(001), and has no native oxide, interlayer, hydrogen or fixed charge. The insulator has just enough extra anions to take the electrons of the faces' cut bonds. The insulator was melted and quenched between the faces by the learned potential PET-MAD, with every mass set to 25 u, under restraints that keep the channel whole, its back bonds free of anions, the anions apart and the film unpolarised. Then r²SCAN relaxed it for up to about eight steps at one k-point, with the channel's inner planes held, and lined up the two sides by the potentials at their atoms. The insulator's edges are medians over 6 cells of the glass alone, which PET-MAD quenched and r²SCAN relaxed. They are from PBE0 with 1/ε∞ of exact exchange, in one snapshot of PET-MAD's zero-point and 300 K vibrations. The channel's edges are HSE06's at r²SCAN's lattice, with the valence edge raised as spin–orbit coupling raises r²SCAN's. The code is our DFT code, but for the channel's lattice and spin–orbit shift and the glass's ε∞, which are VASP's.", "check_against_measurements": {"summary": "This method failed its check, against internal photoemission from one group on 12 channels and photoemission from seven groups on silicon. Between channels, a change in the insulator's conduction edge over the channel's valence edge was 0.68 eV off (root mean square), where 0.5 was allowed and predicting no change gives 0.70. A change of insulator was 0.69 eV off for electrons, against 0.64, and 0.87 for holes, against 0.92. Without silica, both were about twice as far off as predicting no change. Against internal photoemission, the conduction edges of insulators other than silica lay 0.5 eV too low on silicon, on average, and 0.5 eV too high on germanium. Barriers for holes were 0.7 eV too high on average, and Al₂O₃'s and HfO₂'s on silicon 0.9 to 2.3 eV too high. Nine of the alloy channels weren't compared, SiGe among them. The channel's gap, which the barrier for electrons subtracts, is unchecked, as are the density, the permittivity and the bonds.", "properties": {}}, "caveats": ["The potential feels no long-range field, and it sets where the ions near the interface end up, and so the interface's dipole. Melting eight pairs again in r²SCAN moved their mean barriers by up to 0.7 eV, and the standard errors leave that out.", "A stack has a gap if r²SCAN gives it over 0.3 eV at its one k-point. The others are averaged in, and the mean is unsound if they are the majority.", "By our own rule, a cell is partly crystallised if its cations' strongest Bragg peak is over half a perfect crystal's. Glassy ones have 0.15 to 0.4 of it, and some lie between.", "The hybrid's gaps of these glasses can miss those of real films by about 2 eV either way. Silica's is 9.9 eV against a measured 8.9 (Afanas'ev and Stesmans, 2000)."], "against_photoemission": "This very pair wasn't compared. In the check's Hf₂La₂O₇ on Ge, the insulator's conduction edge over the channel's valence edge is 0.71 eV above one group's measured value, and the barrier for holes is 0.65 eV below what follows from that group's gap of the insulator. This design may miss by another amount.", "this_stack": {"electron_barrier_ev": 2.892, "hole_barrier_ev": 1.473, "r2scan_gap_at_one_k_point_ev": 0.264}, "mean_of_all_stacks": {"electron_barrier_ev": 2.456, "hole_barrier_ev": 1.91, "percent_with_a_gap": 80.0}, "partly_crystallised": false, "strongest_bragg_peak_of_the_cations": 0.317, "mean_atom_of_the_channel_faces": {"bonds_to_insulator_anions": 1.938, "bonds_to_insulator_cations": 0.0, "bonds_along_the_face": 0.0, "share_with_under_four_bonds": 0.062}, "largest_force_left_ev_angstrom": 0.355, "quench_ps": 14.1, "structure_from_learned_potential": {"lattice_angstrom": [[11.361, 0.0, 0.0], [0.0, 11.361, 0.0], [0.0, 0.0, 34.285]], "sites_fractional": [["Ge", 0.0149, 0.0403, 0.4152], ["Ge", 0.2612, 0.2311, 0.4106], ["Ge", 0.992, 0.4546, 0.4131], ["Ge", 0.2592, 0.7681, 0.4167], ["Ge", 0.4964, 0.9544, 0.4175], ["Ge", 0.7414, 0.2882, 0.4101], ["Ge", 0.5174, 0.5239, 0.4256], ["Ge", 0.7487, 0.7221, 0.4116], ["Ge", 0.1363, 0.3631, 0.3696], ["Ge", 0.3965, 0.1094, 0.3741], ["Ge", 0.1242, 0.8858, 0.3755], ["Ge", 0.3788, 0.6236, 0.3777], ["Ge", 0.6094, 0.4033, 0.3707], ["Ge", 0.8644, 0.1365, 0.3741], ["Ge", 0.6305, 0.8599, 0.3712], ["Ge", 0.8898, 0.6119, 0.3729], ["Ge", 0.9976, 0.2471, 0.3307], ["Ge", 0.2534, 0.0018, 0.3324], ["Ge", 0.004, 0.7538, 0.3335], ["Ge", 0.2538, 0.5046, 0.3328], ["Ge", 0.5031, 0.2526, 0.3325], ["Ge", 0.7496, 0.9999, 0.333], ["Ge", 0.4959, 0.7449, 0.3314], ["Ge", 0.754, 0.5035, 0.3303], ["Ge", 0.125, 0.125, 0.2899], ["Ge", 0.375, 0.375, 0.2899], ["Ge", 0.125, 0.625, 0.2899], ["Ge", 0.375, 0.875, 0.2899], ["Ge", 0.625, 0.125, 0.2899], ["Ge", 0.875, 0.375, 0.2899], ["Ge", 0.625, 0.625, 0.2899], ["Ge", 0.875, 0.875, 0.2899], ["Ge", 0.0, 0.0, 0.2485], ["Ge", 0.25, 0.25, 0.2485], ["Ge", 0.0, 0.5, 0.2485], ["Ge", 0.25, 0.75, 0.2485], ["Ge", 0.5, 0.0, 0.2485], ["Ge", 0.75, 0.25, 0.2485], ["Ge", 0.5, 0.5, 0.2485], ["Ge", 0.75, 0.75, 0.2485], ["Ge", 0.125, 0.375, 0.2071], ["Ge", 0.375, 0.125, 0.2071], ["Ge", 0.125, 0.875, 0.2071], ["Ge", 0.375, 0.625, 0.2071], ["Ge", 0.625, 0.375, 0.2071], ["Ge", 0.875, 0.125, 0.2071], ["Ge", 0.625, 0.875, 0.2071], ["Ge", 0.875, 0.625, 0.2071], ["Ge", 0.0, 0.25, 0.1657], ["Ge", 0.25, 0.0, 0.1657], ["Ge", 0.0, 0.75, 0.1657], ["Ge", 0.25, 0.5, 0.1657], ["Ge", 0.5, 0.25, 0.1657], ["Ge", 0.75, 0.0, 0.1657], ["Ge", 0.5, 0.75, 0.1657], ["Ge", 0.75, 0.5, 0.1657], ["Ge", 0.125, 0.125, 0.1243], ["Ge", 0.375, 0.375, 0.1243], ["Ge", 0.125, 0.625, 0.1243], ["Ge", 0.375, 0.875, 0.1243], ["Ge", 0.625, 0.125, 0.1243], ["Ge", 0.875, 0.375, 0.1243], ["Ge", 0.625, 0.625, 0.1243], ["Ge", 0.875, 0.875, 0.1243], ["Ge", 0.0009, 0.0013, 0.0828], ["Ge", 0.2516, 0.2512, 0.0822], ["Ge", 0.0068, 0.497, 0.0805], ["Ge", 0.2547, 0.7469, 0.0809], ["Ge", 0.5029, 0.001, 0.0809], ["Ge", 0.7552, 0.2483, 0.0808], ["Ge", 0.5026, 0.501, 0.082], ["Ge", 0.7525, 0.7534, 0.0826], ["Ge", 0.1397, 0.3769, 0.0369], ["Ge", 0.3806, 0.1326, 0.0406], ["Ge", 0.1281, 0.8783, 0.0425], ["Ge", 0.3868, 0.6282, 0.0375], ["Ge", 0.635, 0.3822, 0.0411], ["Ge", 0.8946, 0.1354, 0.0385], ["Ge", 0.6424, 0.889, 0.0391], ["Ge", 0.8868, 0.6354, 0.0427], ["Ge", 0.0394, 0.2349, 0.9929], ["Ge", 0.243, 0.0125, 0.0028], ["Ge", 0.9924, 0.7738, 0.9992], ["Ge", 0.2813, 0.4861, 0.994], ["Ge", 0.4949, 0.2745, 0.0005], ["Ge", 0.7886, 0.0007, 0.9953], ["Ge", 0.5427, 0.7392, 0.9997], ["Ge", 0.7569, 0.5211, 0.0024], ["Ca", 0.4973, 0.2563, 0.8062], ["O", 0.5382, 0.3353, 0.627], ["La", 0.1996, 0.3628, 0.857], ["O", 0.1926, 0.6143, 0.7751], ["Ca", 0.4097, 0.8861, 0.6513], ["O", 0.9921, 0.2847, 0.9475], ["O", 0.2117, 0.8865, 0.8001], ["O", 0.7542, 0.9598, 0.531], ["O", 0.0313, 0.0868, 0.7685], ["O", 0.7528, 0.1158, 0.6028], ["O", 0.7055, 0.7978, 0.7451], ["La", 0.789, 0.2828, 0.9248], ["O", 0.2093, 0.31, 0.617], ["Ca", 0.5743, 0.6168, 0.5732], ["O", 0.4054, 0.0578, 0.6181], ["O", 0.0514, 0.4532, 0.4601], ["O", 0.0076, 0.5531, 0.5338], ["La", 0.481, 0.3625, 0.9056], ["La", 0.6746, 0.3027, 0.5738], ["O", 0.603, 0.8994, 0.6694], ["O", 0.3028, 0.946, 0.9615], ["La", 0.5853, 0.9777, 0.7341], ["O", 0.4552, 0.7353, 0.7864], ["O", 0.3888, 0.0963, 0.7901], ["La", 0.2194, 0.0781, 0.9081], ["O", 0.3733, 0.8674, 0.4338], ["Ca", 0.4631, 0.192, 0.6634], ["O", 0.2222, 0.5454, 0.951], ["O", 0.6919, 0.526, 0.7044], ["O", 0.3983, 0.5947, 0.7062], ["O", 0.6809, 0.8704, 0.8874], ["O", 0.8571, 0.281, 0.8603], ["O", 0.8883, 0.3119, 0.6848], ["O", 0.8812, 0.9441, 0.8302], ["O", 0.8614, 0.6691, 0.8893], ["O", 0.153, 0.4729, 0.6997], ["O", 0.0942, 0.1383, 0.5476], ["O", 0.1331, 0.1447, 0.4267], ["O", 0.6324, 0.6374, 0.4354], ["Ca", 0.4967, 0.3067, 0.4908], ["O", 0.715, 0.6098, 0.6239], ["O", 0.9869, 0.5158, 0.6167], ["O", 0.9689, 0.0188, 0.4631], ["La", 0.5553, 0.0072, 0.9228], ["La", 0.4064, 0.9071, 0.8236], ["O", 0.0605, 0.0846, 0.6422], ["O", 0.1482, 0.3566, 0.787], ["O", 0.1157, 0.1767, 0.8523], ["O", 0.7651, 0.0557, 0.9475], ["La", 0.8313, 0.4935, 0.8453], ["O", 0.2871, 0.2377, 0.7067], ["O", 0.2133, 0.3854, 0.5306], ["O", 0.8675, 0.9513, 0.6974], ["Ca", 0.4508, 0.5953, 0.8361], ["O", 0.3085, 0.7215, 0.8615], ["O", 0.8335, 0.4749, 0.9609], ["O", 0.3886, 0.9683, 0.8879], ["O", 0.6932, 0.2119, 0.7882], ["La", 0.7329, 0.0964, 0.8384], ["O", 0.1407, 0.116, 0.9784], ["La", 0.3058, 0.4371, 0.7457], ["La", 0.0407, 0.3827, 0.574], ["O", 0.947, 0.7083, 0.7926], ["La", 0.9181, 0.9985, 0.5683], ["Ca", 0.2619, 0.5975, 0.6541], ["Ca", 0.7105, 0.098, 0.4882], ["Ca", 0.0114, 0.5437, 0.9311], ["O", 0.0378, 0.7289, 0.953], ["O", 0.1238, 0.8856, 0.7241], ["O", 0.5157, 0.4083, 0.7595], ["Ca", 0.854, 0.5077, 0.6636], ["La", 0.7554, 0.7747, 0.6729], ["O", 0.1763, 0.7225, 0.4573], ["La", 0.06, 0.8724, 0.6606], ["La", 0.6594, 0.7992, 0.5036], ["O", 0.6626, 0.2556, 0.4523], ["O", 0.5628, 0.2213, 0.958], ["O", 0.5916, 0.1711, 0.8794], ["La", 0.9484, 0.8937, 0.7542], ["O", 0.5562, 0.8119, 0.5577], ["O", 0.5819, 0.9744, 0.4588], ["O", 0.8585, 0.3802, 0.4298], ["La", 0.125, 0.7055, 0.8321], ["Ca", 0.169, 0.5566, 0.4991], ["O", 0.3982, 0.4, 0.8411], ["O", 0.7484, 0.6308, 0.5311], ["La", 0.0092, 0.5652, 0.7459], ["Ca", 0.2966, 0.7622, 0.7417], ["La", 0.9031, 0.8594, 0.9056], ["O", 0.3997, 0.3873, 0.9781], ["O", 0.9857, 0.8319, 0.5414], ["Ca", 0.5872, 0.0065, 0.5768], ["O", 0.8738, 0.4296, 0.7792], ["O", 0.6576, 0.6153, 0.8361], ["Ca", 0.5651, 0.6189, 0.7462], ["O", 0.8813, 0.8773, 0.9807], ["O", 0.4654, 0.5842, 0.9046], ["La", 0.7312, 0.7918, 0.8139], ["O", 0.3092, 0.2718, 0.4573], ["O", 0.305, 0.2557, 0.9045], ["O", 0.0902, 0.902, 0.8858], ["O", 0.6143, 0.958, 0.8048], ["La", 0.8171, 0.1217, 0.6653], ["O", 0.5137, 0.7936, 0.952], ["O", 0.6858, 0.4363, 0.897], ["O", 0.0542, 0.5157, 0.8654], ["La", 0.9813, 0.2576, 0.7992], ["Ca", 0.0744, 0.9996, 0.8299], ["La", 0.2441, 0.0618, 0.7461], ["Ca", 0.0011, 0.825, 0.4787], ["La", 0.1213, 0.2405, 0.4943], ["O", 0.3899, 0.9408, 0.7173], ["Ca", 0.3779, 0.3958, 0.5842], ["O", 0.8254, 0.7775, 0.4516], ["O", 0.6506, 0.6285, 0.9832], ["La", 0.8967, 0.6738, 0.5774], ["La", 0.3222, 0.7313, 0.9252], ["La", 0.7048, 0.3419, 0.7363], ["La", 0.6545, 0.653, 0.91], ["Ca", 0.2178, 0.115, 0.6002], ["O", 0.8881, 0.8491, 0.6186], ["O", 0.9412, 0.6848, 0.6958], ["O", 0.5849, 0.172, 0.5329], ["O", 0.6396, 0.1624, 0.7004], ["Ca", 0.5461, 0.514, 0.6574], ["O", 0.2344, 0.7888, 0.6492], ["O", 0.4103, 0.5655, 0.6121], ["O", 0.8626, 0.3315, 0.5399], ["Ca", 0.8528, 0.4832, 0.4987], ["O", 0.5354, 0.4242, 0.5419], ["La", 0.1117, 0.2876, 0.6742]]}, "structure_after_r2scan": {"lattice_angstrom": [[11.361, 0.0, 0.0], [0.0, 11.361, 0.0], [0.0, 0.0, 34.285]], "sites_fractional": [["Ge", 0.0133, 0.0354, 0.4158], ["Ge", 0.2515, 0.2334, 0.41], ["Ge", 0.988, 0.4553, 0.4136], ["Ge", 0.2508, 0.7694, 0.4193], ["Ge", 0.4847, 0.9601, 0.4171], ["Ge", 0.736, 0.2938, 0.414], ["Ge", 0.5109, 0.5209, 0.4263], ["Ge", 0.7413, 0.7231, 0.414], ["Ge", 0.1302, 0.3663, 0.3687], ["Ge", 0.3879, 0.1129, 0.3733], ["Ge", 0.1212, 0.8835, 0.3743], ["Ge", 0.3735, 0.6245, 0.3773], ["Ge", 0.6058, 0.4005, 0.3702], ["Ge", 0.86, 0.1355, 0.3758], ["Ge", 0.6246, 0.862, 0.3726], ["Ge", 0.8844, 0.6159, 0.3743], ["Ge", 0.9943, 0.2449, 0.3314], ["Ge", 0.251, 0.0, 0.3322], ["Ge", 0.0013, 0.751, 0.3331], ["Ge", 0.2521, 0.5046, 0.3324], ["Ge", 0.5018, 0.2506, 0.3321], ["Ge", 0.747, 0.9988, 0.3335], ["Ge", 0.494, 0.7445, 0.3323], ["Ge", 0.7525, 0.5018, 0.3313], ["Ge", 0.125, 0.125, 0.2899], ["Ge", 0.375, 0.375, 0.2899], ["Ge", 0.125, 0.625, 0.2899], ["Ge", 0.375, 0.875, 0.2899], ["Ge", 0.625, 0.125, 0.2899], ["Ge", 0.875, 0.375, 0.2899], ["Ge", 0.625, 0.625, 0.2899], ["Ge", 0.875, 0.875, 0.2899], ["Ge", 0.0, 0.0, 0.2485], ["Ge", 0.25, 0.25, 0.2485], ["Ge", 0.0, 0.5, 0.2485], ["Ge", 0.25, 0.75, 0.2485], ["Ge", 0.5, 0.0, 0.2485], ["Ge", 0.75, 0.25, 0.2485], ["Ge", 0.5, 0.5, 0.2485], ["Ge", 0.75, 0.75, 0.2485], ["Ge", 0.125, 0.375, 0.2071], ["Ge", 0.375, 0.125, 0.2071], ["Ge", 0.125, 0.875, 0.2071], ["Ge", 0.375, 0.625, 0.2071], ["Ge", 0.625, 0.375, 0.2071], ["Ge", 0.875, 0.125, 0.2071], ["Ge", 0.625, 0.875, 0.2071], ["Ge", 0.875, 0.625, 0.2071], ["Ge", 0.0, 0.25, 0.1657], ["Ge", 0.25, 0.0, 0.1657], ["Ge", 0.0, 0.75, 0.1657], ["Ge", 0.25, 0.5, 0.1657], ["Ge", 0.5, 0.25, 0.1657], ["Ge", 0.75, 0.0, 0.1657], ["Ge", 0.5, 0.75, 0.1657], ["Ge", 0.75, 0.5, 0.1657], ["Ge", 0.125, 0.125, 0.1243], ["Ge", 0.375, 0.375, 0.1243], ["Ge", 0.125, 0.625, 0.1243], ["Ge", 0.375, 0.875, 0.1243], ["Ge", 0.625, 0.125, 0.1243], ["Ge", 0.875, 0.375, 0.1243], ["Ge", 0.625, 0.625, 0.1243], ["Ge", 0.875, 0.875, 0.1243], ["Ge", 0.0003, 0.999, 0.0833], ["Ge", 0.2491, 0.2519, 0.0836], ["Ge", 0.0059, 0.4957, 0.0816], ["Ge", 0.2537, 0.7451, 0.082], ["Ge", 0.5038, 0.9984, 0.0824], ["Ge", 0.7541, 0.2462, 0.0824], ["Ge", 0.4991, 0.501, 0.0834], ["Ge", 0.7524, 0.7515, 0.0834], ["Ge", 0.1293, 0.3682, 0.0376], ["Ge", 0.3791, 0.131, 0.0445], ["Ge", 0.1272, 0.8736, 0.0435], ["Ge", 0.3745, 0.6174, 0.0384], ["Ge", 0.6306, 0.379, 0.0447], ["Ge", 0.8829, 0.1243, 0.0395], ["Ge", 0.6331, 0.8772, 0.0397], ["Ge", 0.8842, 0.6303, 0.0437], ["Ge", 0.0275, 0.2211, 0.9951], ["Ge", 0.2452, 0.0119, 0.0069], ["Ge", 0.9941, 0.7648, 0.0003], ["Ge", 0.271, 0.4708, 0.9944], ["Ge", 0.4932, 0.2695, 0.005], ["Ge", 0.781, 0.9811, 0.9974], ["Ge", 0.53, 0.7243, 0.0026], ["Ge", 0.7513, 0.5122, 0.0055], ["Ca", 0.4352, 0.2522, 0.7999], ["O", 0.4798, 0.3341, 0.6286], ["La", 0.188, 0.3451, 0.8666], ["O", 0.1392, 0.6058, 0.7683], ["Ca", 0.3672, 0.8843, 0.6522], ["O", 0.977, 0.2562, 0.9493], ["O", 0.1636, 0.8715, 0.8022], ["O", 0.7204, 0.9636, 0.5313], ["O", 0.9901, 0.086, 0.7749], ["O", 0.7028, 0.1184, 0.6019], ["O", 0.653, 0.7965, 0.7438], ["La", 0.7703, 0.2556, 0.926], ["O", 0.1541, 0.3101, 0.6163], ["Ca", 0.5266, 0.6234, 0.5726], ["O", 0.356, 0.0542, 0.618], ["O", 0.0647, 0.4406, 0.4569], ["O", 0.9625, 0.5587, 0.5278], ["La", 0.4705, 0.3362, 0.9086], ["La", 0.6264, 0.3074, 0.5781], ["O", 0.5651, 0.9223, 0.6682], ["O", 0.312, 0.9529, 0.9661], ["La", 0.5308, 0.9818, 0.7391], ["O", 0.4413, 0.7197, 0.7936], ["O", 0.3625, 0.07, 0.785], ["La", 0.1956, 0.0536, 0.9121], ["O", 0.3689, 0.865, 0.4346], ["Ca", 0.409, 0.1881, 0.6648], ["O", 0.2098, 0.5171, 0.9506], ["O", 0.6502, 0.5204, 0.7049], ["O", 0.3506, 0.5899, 0.704], ["O", 0.6516, 0.8419, 0.8923], ["O", 0.8318, 0.2588, 0.8597], ["O", 0.8313, 0.3002, 0.6803], ["O", 0.8408, 0.9297, 0.8342], ["O", 0.8446, 0.6526, 0.8959], ["O", 0.092, 0.4587, 0.6988], ["O", 0.0487, 0.1551, 0.5464], ["O", 0.1265, 0.1443, 0.4246], ["O", 0.629, 0.6283, 0.4352], ["Ca", 0.4697, 0.3163, 0.4924], ["O", 0.6622, 0.6048, 0.6237], ["O", 0.9413, 0.522, 0.6139], ["O", 0.9759, 0.0095, 0.4636], ["La", 0.5299, 0.9778, 0.9245], ["La", 0.3637, 0.8837, 0.8234], ["O", 0.0146, 0.0654, 0.6347], ["O", 0.165, 0.3305, 0.7953], ["O", 0.1029, 0.1616, 0.8578], ["O", 0.7477, 0.0274, 0.95], ["La", 0.803, 0.4758, 0.8467], ["O", 0.232, 0.2269, 0.7062], ["O", 0.1813, 0.39, 0.5312], ["O", 0.8264, 0.9485, 0.6996], ["Ca", 0.429, 0.5681, 0.8382], ["O", 0.2658, 0.6822, 0.8603], ["O", 0.8251, 0.4546, 0.9658], ["O", 0.3596, 0.9225, 0.8905], ["O", 0.6257, 0.2073, 0.7882], ["La", 0.697, 0.0949, 0.8359], ["O", 0.1332, 0.1055, 0.9841], ["La", 0.2554, 0.4319, 0.7427], ["La", 0.9933, 0.3867, 0.5705], ["O", 0.8993, 0.6992, 0.7916], ["La", 0.881, 0.0057, 0.5728], ["Ca", 0.2089, 0.5859, 0.6526], ["Ca", 0.678, 0.1139, 0.4941], ["Ca", 0.9837, 0.5385, 0.9296], ["O", 0.0468, 0.711, 0.9566], ["O", 0.0751, 0.8911, 0.7247], ["O", 0.4649, 0.4133, 0.7603], ["Ca", 0.801, 0.5011, 0.6595], ["La", 0.7039, 0.777, 0.6742], ["O", 0.1665, 0.7261, 0.4594], ["La", 0.0101, 0.8654, 0.6612], ["La", 0.6236, 0.8112, 0.5037], ["O", 0.6567, 0.2768, 0.457], ["O", 0.5659, 0.2127, 0.9648], ["O", 0.5895, 0.1495, 0.8893], ["La", 0.9042, 0.8965, 0.7574], ["O", 0.5112, 0.8195, 0.5557], ["O", 0.5642, 0.9926, 0.4584], ["O", 0.8528, 0.3886, 0.4313], ["La", 0.0869, 0.6824, 0.8277], ["Ca", 0.1389, 0.5603, 0.5008], ["O", 0.3851, 0.3752, 0.8489], ["O", 0.7016, 0.641, 0.5319], ["La", 0.9491, 0.5654, 0.7412], ["Ca", 0.2386, 0.7577, 0.731], ["La", 0.8663, 0.8529, 0.9051], ["O", 0.3942, 0.3759, 0.9821], ["O", 0.9603, 0.8373, 0.5473], ["Ca", 0.5388, 0.0091, 0.578], ["O", 0.8458, 0.4113, 0.7788], ["O", 0.6341, 0.5968, 0.8412], ["Ca", 0.5144, 0.6121, 0.7443], ["O", 0.8805, 0.8644, 0.9829], ["O", 0.4427, 0.5693, 0.9061], ["La", 0.6817, 0.7769, 0.8131], ["O", 0.3006, 0.2709, 0.4566], ["O", 0.2953, 0.2275, 0.9103], ["O", 0.0555, 0.9056, 0.8915], ["O", 0.5744, 0.9475, 0.8092], ["La", 0.7456, 0.1065, 0.6661], ["O", 0.4915, 0.7715, 0.9558], ["O", 0.6727, 0.4167, 0.9014], ["O", 0.018, 0.4849, 0.8637], ["La", 0.9769, 0.2627, 0.8052], ["Ca", 0.0352, 0.9909, 0.8342], ["La", 0.1998, 0.0555, 0.7475], ["Ca", 0.9823, 0.8222, 0.4851], ["La", 0.1093, 0.2419, 0.4931], ["O", 0.3441, 0.929, 0.7171], ["Ca", 0.3303, 0.3969, 0.5838], ["O", 0.8089, 0.7766, 0.4555], ["O", 0.6423, 0.6178, 0.9874], ["La", 0.8529, 0.6801, 0.577], ["La", 0.3006, 0.7101, 0.9229], ["La", 0.6642, 0.3378, 0.7378], ["La", 0.6332, 0.6334, 0.9127], ["Ca", 0.173, 0.1164, 0.598], ["O", 0.8331, 0.8525, 0.6196], ["O", 0.8919, 0.6857, 0.6914], ["O", 0.5401, 0.1786, 0.5341], ["O", 0.5819, 0.1665, 0.7031], ["Ca", 0.4966, 0.5131, 0.6571], ["O", 0.1938, 0.7757, 0.6611], ["O", 0.3616, 0.5682, 0.6115], ["O", 0.806, 0.3465, 0.5433], ["Ca", 0.7923, 0.4918, 0.4999], ["O", 0.4932, 0.4315, 0.5435], ["La", 0.0539, 0.2762, 0.6726]]}, "definitions": "The barrier for holes is the channel's valence edge less the insulator's, and that for electrons is the insulator's conduction edge less the channel's. By our own rule, the glass's valence edge passes over one filled level for every 20 anions, which in oxides usually puts it 0.2 to 0.7 eV under the highest, and with nitrogen can put it further. Its conduction edge passes over up to as many empty levels that are spread over fewer than ten atoms.", "run_times": ["r²SCAN and HSE06 on the channel's crystal in our DFT code (8 atoms): 44 s on 16 vCPUs (Intel Xeon).", "melt, quench and vibrations of the glass with PET-MAD, 6 runs (99 atoms): 762 to 4,415 s each on 4 vCPUs (AMD EPYC, Intel Xeon).", "r²SCAN relaxation of the glass in our DFT code, 6 runs (99 atoms): 246 to 858 s each on 16 vCPUs (AMD EPYC, Intel Xeon).", "levels of the glass in our DFT code, once with HSE06 and twice with dielectric-dependent PBE0, 6 runs (99 atoms): 327 to 1,084 s each on 16 vCPUs (AMD EPYC, Intel Xeon).", "melt and quench of the insulator on the channel with PET-MAD, 10 runs (219 atoms): 725 to 1,985 s each on 16 vCPUs (AMD EPYC, Intel Xeon).", "r²SCAN relaxation of the stack in our DFT code, 10 runs (219 atoms): 311 to 862 s each on 16 vCPUs (AMD EPYC, Intel Xeon)."]}